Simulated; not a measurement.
{"material": "amorphous Si₇₉Ti₁₃Al₈ oxide", "family": "silicate glasses and oxynitrides", "design": {"base": "Si", "second": "Al", "second_percent": 8, "third": "Ti", "third_percent": 13, "fourth": null, "fourth_percent": 0, "nitrogen": 0}, "nominal_atomic_percent": {"Al": 2.7, "O": 66.22, "Si": 26.69, "Ti": 4.39}, "method": "One cell of this glass, which learned potentials quenched from the melt and DFT then relaxed. One cell's values scatter about the glass's. Springs kept the hot anions from pairing. So fast a quench leaves more disorder than a real glass has, and the composition may really crystallise or unmix. VASP then calculated the cells in r²SCAN+rVV10 at one k-point, without spin. A learned potential proposes how the ions follow a strain or a field, and directions in which it slides are pinned. That can leave one cell's modulus a fifth too high. The moduli are Voigt's averages, an upper bound. Neighbours are counted within 1.32 times the cation's usual distance to its three nearest anions, and their means are over the cations. The mean bond length averages each kind of bond's median. The formation energy is from the elements' crystals and molecules, with no correction. The electrons' responses are plain r²SCAN's. The spectrum is of independent electrons on a finer mesh, with the empty bands raised by HSE06's shift. Tauc's line is fitted where α is 30,000 to 100,000 per cm, and no gap is given where it ends well below the cells' lowest transitions. The index is at 633 nm, from ε∞ in a finite field, with that spectrum's dispersion.", "check_against_measurements": {"summary": "Against measurements on dense films and bulk glasses of oxides and oxynitrides, this method's mean error, and its root-mean-square error in a change, were: density 1% low and 5% (45 cases); Young's modulus 18% low and 21% (29 cases); index 1% high and 3% (34 cases); dielectric constant κ 3% low and 37% (76 cases); Tauc gap 13% low and 23% (31 cases, and 1 with no value). Over amorphous materials of all sorts, they were 1% high and 2% for 50 bond lengths, and 1% high and 13% for 53 coordination numbers. No formation energy or thermal conductivity was compared.", "properties": {"density": {"bar": "met", "least_change_taken_as_resolved": "12%"}, "Young's modulus": {"bar": "missed, with an error in a change of 21% (23% among films), against a bar of 11% and 64% for predicting no change", "least_change_taken_as_resolved": "26%"}, "refractive index": {"bar": "missed, with an error in a change of 4.1% among films, against a bar of 3.5% and 19% for predicting no change", "least_change_taken_as_resolved": "7%"}, "dielectric constant κ": {"bar": "missed, with an error in a change of 37% (45% among films), against a bar of 15% and 90% for predicting no change", "least_change_taken_as_resolved": "57%"}, "Tauc gap": {"bar": "missed, with an error in a change of 23%, against a bar of 9% and 39% for predicting no change", "least_change_taken_as_resolved": "26%"}, "mean bond length": {"bar": "missed, with an error in a change of 2.7% among films, against a bar of 2% and 22% for predicting no change", "least_change_taken_as_resolved": "4%"}, "mean coordination number": {"bar": "missed, with an error in a change of 13% (15% among films), against a bar of 10% and 69% for predicting no change", "least_change_taken_as_resolved": "17%"}}}, "atoms_in_the_cell": {"Al": 2, "O": 65, "Si": 27, "Ti": 4}, "density_g_per_cm3": 2.305, "youngs_modulus_gpa": 68.252, "mean_coordination": 4.03, "mean_bond_length_angstrom": 1.651, "formation_energy_ev_per_atom": -3.016, "bulk_modulus_gpa": 47.167, "shear_modulus_gpa": 27.109, "failures": [], "structure_from_the_learned_potential": {"cubic_cell_side_angstrom": 11.384, "positions_angstrom": {"Al": [[0.661, 7.864, 4.359], [2.96, 9.031, 6.319]], "O": [[10.397, 8.309, 4.663], [7.938, 0.312, 2.839], [8.602, 9.097, 2.939], [6.262, 4.912, 4.466], [3.997, 8.426, 10.433], [6.42, 11.033, 4.847], [2.19, 1.969, 6.607], [0.829, 0.613, 8.768], [6.536, 1.589, 9.399], [8.059, 2.475, 0.096], [6.628, 6.432, 9.333], [8.579, 4.047, 3.631], [1.162, 8.321, 2.657], [4.958, 6.085, 0.007], [7.714, 7.563, 4.99], [10.272, 5.092, 8.064], [9.224, 6.535, 3.158], [2.778, 7.628, 7.3], [9.114, 6.068, 10.199], [5.365, 1.088, 2.84], [3.639, 2.9, 1.945], [2.13, 0.268, 4.561], [0.788, 8.66, 0.051], [11.103, 4.656, 3.584], [1.511, 4.256, 1.168], [9.765, 5.645, 5.554], [10.279, 2.381, 10.164], [5.679, 10.43, 9.819], [3.708, 10.061, 3.03], [2.943, 4.556, 6.817], [11.28, 7.236, 9.351], [0.974, 11.03, 2.026], [1.264, 6.347, 4.865], [4.265, 5.475, 9.012], [0.14, 4.898, 10.446], [1.825, 9.07, 4.954], [1.238, 1.525, 11.363], [5.491, 1.976, 0.344], [1.142, 2.121, 2.534], [5.152, 6.567, 6.44], [6.286, 9.941, 2.081], [10.327, 1.315, 1.186], [6.998, 2.235, 4.486], [8.749, 7.142, 7.851], [2.529, 6.91, 0.738], [1.284, 3.339, 8.545], [7.962, 8.46, 10.113], [4.613, 9.53, 6.134], [4.365, 0.732, 6.016], [2.349, 10.717, 7.022], [6.239, 3.496, 2.323], [0.66, 3.933, 5.916], [7.67, 5.108, 6.838], [10.257, 9.665, 10.104], [4.175, 10.529, 0.563], [10.179, 3.918, 0.978], [3.151, 10.859, 9.535], [6.232, 4.041, 10.281], [6.374, 11.168, 7.432], [1.121, 9.379, 8.869], [2.244, 4.154, 3.757], [4.633, 8.11, 1.589], [8.446, 10.288, 0.59], [8.166, 10.983, 9.415], [0.01, 6.396, 1.224]], "Si": [[9.158, 5.73, 7.053], [5.45, 10.894, 6.13], [8.099, 7.047, 9.367], [1.004, 4.804, 4.587], [6.69, 0.813, 3.768], [1.765, 3.476, 7.006], [5.528, 5.462, 10.004], [6.667, 0.028, 8.99], [4.242, 10.044, 10.409], [9.639, 5.201, 3.966], [6.617, 2.537, 10.711], [2.157, 3.359, 2.356], [8.981, 7.931, 3.991], [0.094, 4.861, 0.699], [0.147, 8.702, 9.956], [2.767, 0.651, 5.979], [9.656, 2.52, 0.296], [7.867, 10.243, 2.1], [0.556, 1.098, 1.425], [8.701, 9.857, 10.437], [5.149, 2.374, 1.868], [4.739, 9.7, 1.839], [4.021, 7.354, 0.306], [10.569, 5.793, 9.508], [7.013, 3.684, 3.739], [1.838, 10.774, 8.618], [1.126, 7.579, 1.202]], "Ti": [[0.617, 2.122, 9.742], [3.702, 6.097, 7.401], [6.701, 6.165, 5.679], [1.98, 10.259, 3.379]]}}, "structure_relaxed_by_dft": {"cubic_cell_side_angstrom": 11.376, "positions_angstrom": {"Al": [[0.662, 7.868, 4.358], [2.958, 9.02, 6.314]], "O": [[10.392, 8.313, 4.662], [7.932, 0.332, 2.83], [8.593, 9.105, 2.942], [6.239, 4.915, 4.462], [3.996, 8.412, 10.443], [6.428, 11.02, 4.839], [2.213, 1.979, 6.605], [0.837, 0.628, 8.746], [6.525, 1.582, 9.382], [8.059, 2.458, 0.082], [6.614, 6.428, 9.334], [8.562, 4.051, 3.62], [1.158, 8.317, 2.658], [4.956, 6.068, 0.018], [7.714, 7.564, 4.997], [10.256, 5.083, 8.053], [9.217, 6.541, 3.152], [2.761, 7.626, 7.309], [9.105, 6.054, 10.192], [5.352, 1.085, 2.844], [3.632, 2.895, 1.933], [2.11, 0.276, 4.558], [0.813, 8.647, 0.041], [11.088, 4.645, 3.578], [1.506, 4.249, 1.166], [9.75, 5.644, 5.544], [10.295, 2.378, 10.147], [5.677, 10.421, 9.833], [3.716, 10.055, 3.067], [2.961, 4.564, 6.78], [11.264, 7.232, 9.337], [0.986, 11.009, 2.006], [1.25, 6.345, 4.859], [4.253, 5.462, 9.006], [0.146, 4.896, 10.434], [1.823, 9.069, 4.955], [1.259, 1.525, 11.354], [5.491, 1.964, 0.341], [1.14, 2.113, 2.537], [5.15, 6.591, 6.448], [6.281, 9.946, 2.078], [10.328, 1.308, 1.181], [6.977, 2.244, 4.492], [8.733, 7.134, 7.846], [2.53, 6.89, 0.762], [1.326, 3.364, 8.55], [7.96, 8.451, 10.115], [4.607, 9.512, 6.121], [4.366, 0.723, 5.991], [2.36, 10.713, 7.014], [6.233, 3.489, 2.314], [0.659, 3.93, 5.921], [7.651, 5.105, 6.824], [10.257, 9.656, 10.109], [4.151, 10.515, 0.582], [10.167, 3.913, 0.97], [3.146, 10.845, 9.533], [6.228, 4.031, 10.266], [6.357, 11.143, 7.429], [1.118, 9.375, 8.849], [2.242, 4.15, 3.757], [4.63, 8.103, 1.607], [8.441, 10.292, 0.588], [8.162, 10.967, 9.399], [0.004, 6.39, 1.224]], "Si": [[9.142, 5.723, 7.044], [5.449, 10.875, 6.117], [8.086, 7.04, 9.366], [0.998, 4.797, 4.585], [6.684, 0.819, 3.769], [1.781, 3.484, 7.003], [5.518, 5.452, 10.0], [6.66, 0.018, 8.984], [4.235, 10.033, 10.416], [9.625, 5.201, 3.958], [6.614, 2.528, 10.696], [2.154, 3.355, 2.355], [8.973, 7.937, 3.992], [0.092, 4.855, 0.695], [0.155, 8.696, 9.943], [2.766, 0.653, 5.973], [9.658, 2.509, 0.282], [7.862, 10.25, 2.096], [0.568, 1.092, 1.417], [8.699, 9.851, 10.431], [5.14, 2.366, 1.862], [4.733, 9.694, 1.86], [4.02, 7.34, 0.327], [10.56, 5.785, 9.495], [6.996, 3.688, 3.735], [1.837, 10.771, 8.605], [1.126, 7.572, 1.205]], "Ti": [[0.645, 2.131, 9.732], [3.701, 6.102, 7.397], [6.688, 6.168, 5.669], [1.979, 10.264, 3.382]]}}, "run_times": ["melt and quench on the learned potential PET-MAD-S 1.6 (with VASP's single points, to correct its pressure), 6 runs (98 to 103 atoms): 6,435 to 7,390 s each on 4 vCPUs (AMD EPYC).", "r²SCAN+rVV10 relaxation in VASP, 6 runs (98 to 103 atoms): 296 to 971 s each on 16 vCPUs (AMD EPYC, Intel Xeon).", "r²SCAN response to a field in VASP, 4 runs (98 to 103 atoms): 1,462 to 1,875 s each on 16 vCPUs (AMD EPYC, Intel Xeon).", "r²SCAN+rVV10 force constants in VASP, 4 runs (98 to 103 atoms): 387 to 2,026 s each on 16 vCPUs (AMD EPYC, Intel Xeon).", "r²SCAN+rVV10 elastic constants in VASP, 6 runs (98 to 103 atoms): 713 to 1,137 s each on 16 vCPUs (AMD EPYC, Intel Xeon).", "HSE06 levels in VASP, 4 runs (98 to 103 atoms): 127 to 187 s each on 16 vCPUs (AMD EPYC).", "r²SCAN optical spectrum in VASP, 4 runs (98 to 103 atoms): 452 to 799 s each on 16 vCPUs (AMD EPYC).", "r²SCAN response to a field in VASP (again, by damped steps, as the Born charges had missed their sum rule), 2 runs (98 atoms): 1,593 to 2,273 s each on 16 vCPUs (AMD EPYC, Intel Xeon)."]}